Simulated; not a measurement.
{"formula": "CsAu(SO4)2", "space_group": "P2_1/c", "property": "orbital make-up of the electronic states", "method": {"name": "r²SCAN, with Löwdin's projections of the states", "program": "our DFT code", "known_error": "In our tests on 61 crystals, our DFT code and VASP agreed within 0.05 eV on a centre and 1 point on a share nine times in ten, but another choice of orbitals often changes a share by 10 to 60% of itself, and typically moves a centre by 0.1 eV, or by 0.3 for an early metal's d and 0.7 for a metal's p."}, "notes": ["Our DFT code projects the states on free atoms' orbitals, made orthogonal by Löwdin's method, and our own script averages over energy, so counts and shares are approximate.", "A shell's centre is the mean energy of the middle 80% of its filled states, over all its element's atoms, and its marks are the means around their 10% and 90% points. Its count includes its share of the bonds, so a formally empty shell has one too.", "What a shell has below the lowest energy that is counted, as in the 2s bands of N, O and F, is left out, so its count can be short.", "Energies are from the valence-band top, and states are counted down to −12 eV, or −17 for Cs 5p. A shell may have gaps between its marks, so its centre is a mean and needn't be a level. Weight in a distant band can pull a mark far out, and the centre too.", "The shares of the highest filled and the lowest empty state are means over any states that are degenerate with them. Those within 0.3 eV can differ, since a flatter band nearby can outweigh that state.", "The rest of the states lies in shells that aren't named, such as most elements' outer s, or in no orbital, as between the atoms. Most metals' empty p shells aren't projected on, so their neighbours' counts and shares take in part of that weight.", "The empty d shell of Cs isn't projected on, so the other atoms' shares take in part of that weight.", "These states are calculated without spin–orbit coupling, which would split Au 5d and Cs 5p.", "The remaining notes are on the crystal's structure and ground state.", "In our tests on compounds of Rh, Ir, Pd, Pt or Au with oxygen or a halogen, the gap in r²SCAN was typically 30 to 50% narrower than HSE06's, which may itself be too wide."], "values": {"filled_shells": {"Cs 5p": {"electrons_per_atom": 6.0, "centre_eV": -5.18, "lower_mark_eV": -5.8, "upper_mark_eV": -4.1}, "Au 5d": {"electrons_per_atom": 8.9, "centre_eV": -3.3, "lower_mark_eV": -6.8, "upper_mark_eV": -1.1}, "S 3p": {"electrons_per_atom": 1.3, "centre_eV": -6.01, "lower_mark_eV": -8.2, "upper_mark_eV": -2.9}, "O 2p": {"electrons_per_atom": 4.8, "centre_eV": -2.98, "lower_mark_eV": -7.2, "upper_mark_eV": -0.4}}, "shares_within_0.3_eV_of_the_valence_band_top_percent": {"O 2p": 90, "Au 5d": 8, "the rest": 1}, "shares_within_0.3_eV_of_the_conduction_band_bottom_percent": {"O 2p": 50, "Au 5d": 41, "S 3p": 2, "the rest": 8}, "shares_of_the_highest_filled_state_percent": {"O 2p": 84, "Au 5d": 15, "the rest": 1}, "shares_of_the_lowest_empty_state_percent": {"O 2p": 51, "Au 5d": 40, "S 3p": 2, "the rest": 8}}, "structure": {"cell": {"a": 10.359, "b": 9.06, "c": 9.063, "beta": 111.15}, "sites": [["Cs", "4e", 0.2447, 0.1411, 0.3898], ["Au", "4e", 0.2892, 0.6451, 0.3672], ["S", "4e", 0.0988, 0.741, 0.5425], ["S", "4e", 0.4737, 0.5295, 0.6966], ["O", "4e", 0.041, 0.2383, 0.5658], ["O", "4e", 0.1185, 0.6404, 0.1715], ["O", "4e", 0.138, 0.597, 0.6096], ["O", "4e", 0.2019, 0.7057, 0.9653], ["O", "4e", 0.3701, 0.5059, 0.2514], ["O", "4e", 0.3884, 0.0971, 0.1327], ["O", "4e", 0.4551, 0.6472, 0.5677], ["O", "4e", 0.4597, 0.5975, 0.8339]], "relaxed_in": "r²SCAN", "starting_structure": "a measured one from the Crystallography Open Database"}, "ground_state": {"method": "r²SCAN", "program": "our DFT code", "energy_above_hull_meV_per_atom": 0, "magnetic_order": "none"}, "notes_on_the_results": {"notes": ["The highest energy at which Cs 5p holds most of the states is −4.98 eV, with no empty range between that and the next filled states."]}, "run_times": {"this_property": ["Our DFT code, r²SCAN single point with density of states (48 atoms, 3×3×3 k-mesh, 252-point k-mesh for the density of states): 2.3 min on 16 vCPUs (AMD EPYC)."]}}